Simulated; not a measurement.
{"property": "local vibrational modes of a defect", "host": "bulk 2H-WSe₂", "formula": "WSe2", "defect": "N on a site of Se paired with Re on a site of W", "symbol": "N_Se–Re_W", "charge": "0", "space_group_of_the_host": "P6_3/mmc", "series": ["Local modes of N on a site of Se paired with another defect, in bulk 2H-WSe₂", "Local modes of N_Se–Re_W in bulk 2H-WSe₂, by charge", "Local modes of N_Se–Re_W(0) across hosts"], "method": "Every value is calculated by DFT, and not measured, in the plane-wave PAW program VASP 6.6.1, and is in the meta-GGA r²SCAN unless it's under another method's name. The cell has 72 sites, on the measured lattice (Schutte et al., Journal of Solid State Chemistry, 1987, doi:10.1016/0022-4596(87)90057-0), with one mean-value k-point, a cutoff of 500 eV and the PAW files N_GW_new, Re_pv, Se_GW and W_sv_GW. Each run began with a rough one in PBEsol. The form and spin that it starts from were the lowest at this charge in HSE06, in a search of many sites, shapes and spins in our DFT code, on an earlier build, in which this charge is stable for some Fermi levels. That leaves out states whose carrier spreads into the host's bands. Such a search misses a lower form in about 4% of cases. r²SCAN relaxed that start, and moved the light atom (N#1) by ±0.02 Å along three axes. The other force constants began as the perfect supercell's in r²SCAN, with guessed springs for new bonds. Those that a local mode needs were then calculated, by further moves along it, until at least 95% of it lay along calculated moves. That analysis is by our own code. To compare methods, the screened hybrid HSE06 and the GGAs PBEsol and RPBE were each set to relax the defect in that cell, and to move it there along the highest of those modes, up to three (only the highest of a degenerate set), allowing for a small change in their shape. All keep that one lattice. Each method's own would change its values. There is no dispersion term, spin–orbit coupling, temperature or zero-point expansion of the lattice.", "lab_check": "For modes of heavier atoms, r²SCAN passed a check against 45 measured lines in semiconductors, with none in an oxide. It found no mode for one. Its harmonic values of the rest were 2.0% off on average and 9% at worst, and its changes between defects in one host were 8% off, with the right sign in 269 of the 270 that were over 3%. HSE06 was about 2% off, and PBEsol and RPBE 3 to 4% too low. Over both H and heavier atoms, 45 isotope shifts were 4.6% off. Most of the measured lines were read in abstracts, reviews and tables, and no mode in a gap of the host's bands was among them.", "known_error": "In 95 defects in oxides, nitrides and other crystals with wide gaps, a cell of about twice this size changed local modes by 0.5% on average and 2.6% at most, but for one that relaxed otherwise. A 2×2×2 k-mesh changed those of about 120 defects by 0.2% on average and 3% at most. Harder PAW files at 950 eV changed 115 defects' modes by 0.5% on average and 7% at most. Moving every atom changed three defects' by at most 0.2%. A mode near a band's edge can count as local in one cell and not in another, and one can be missed if it's weakly localised, above all in a gap, or if it lies mostly on a displaced neighbour. Under 1,000 cm⁻¹ HSE06's values, which come from its forces, are now and then rough. ", "definitions": "A local mode here lies outside the perfect crystal's phonon bands (over 1% above their top, or in a gap and 2.5% clear of them), and has at least 30% of its kinetic energy on the light atoms and their neighbours. The defect's other atoms may have modes of their own, which are given apart, and only where they were calculated and lie over 2% above the bands. The point group is that of the atoms within about 3 Å of the defect, to 0.05 Å. Modes that it makes degenerate are given as one, at their mean, since the cell's shape and its k-points can split them, and can lower the point group too. Wavenumbers are harmonic unless they're called anharmonic, and are for each element's commonest isotope. Whether a mode shows in infrared absorption or Raman scattering isn't calculated. A light atom's force constants and own wavenumbers are with every other atom held, along its three principal axes, and aren't lines of a spectrum. Its quartiles are those of the wavenumbers among which its kinetic energy along that axis is shared once all atoms move. Inside the host's bands these are rough, since they rest mostly on the perfect crystal's force constants, and are no sharp lines. A small v is a vacancy.", "structure_in_r²SCAN": {"shape": "One N lies 0.68 Å from a 3-fold site of Se, with 2 W at 2.01 Å and 1 Re at 2.04 Å. One Re lies on a 6-fold site of W, with 1 N at 2.04 Å, 5 Se at 2.51 to 2.53 Å and 2 W at 3.03 Å. Those two atoms are 2.04 Å apart.", "point_group": "Cs", "atoms_Å": {"N#1": "0.000 0.000 0.000", "W#2": "0.002 1.742 1.007", "W#3": "-1.508 -0.873 1.008", "Re#4": "1.522 -0.881 1.029", "Se#5": "0.010 -0.006 2.842"}, "largest_force_left_eV/Å": 0.006}, "electrons_in_r²SCAN": {"net_spin_μB": 0, "least_gap_within_one_spin_at_the_k_point_eV": 1.37, "energies_of_other_net_spins_above_it_unrelaxed_eV": {"2 μB": 1.24}}, "top_of_the_host's_phonon_bands_in_r²SCAN": "313 cm⁻¹, from the force constants of a perfect cell of 120 sites. Those lack the long-range field of the longest longitudinal optical waves, which may lie higher, or in a gap. Without that field a gap among the optical bands can also close, and a mode in it then isn't listed.", "local_modes": [{"r²SCAN_wavenumber_cm⁻¹": 574, "degeneracy": 1, "lies": "83% above the host's phonon bands", "shares_of_its_kinetic_energy": {"N#1": 0.96, "W#2": 0.02}, "moves_for_a_longest_of_1": {"N#1": "0.35 -0.74 -0.58"}, "changes_of_bonds_with_those_moves": {"N#1–W#2": 0.97, "N#1–W#3": 0.25, "N#1–Re#4": -0.28}, "direction_of_N#1's_move": "54° from the c axis", "isotopes_in_r²SCAN": [{"change": "¹⁵N in place of ¹⁴N at N#1", "wavenumber_cm⁻¹": 555, "shift_cm⁻¹": -18.6}], "by_method_cm⁻¹": {"r²SCAN": 574, "HSE06": 581, "PBEsol": 567, "RPBE": 557}, "methods'_range_as_%_of_their_mean": 4.1}, {"r²SCAN_wavenumber_cm⁻¹": 571, "degeneracy": 1, "lies": "82% above the host's phonon bands", "shares_of_its_kinetic_energy": {"N#1": 0.97, "W#3": 0.02}, "moves_for_a_longest_of_1": {"N#1": "0.74 0.60 -0.31"}, "changes_of_bonds_with_those_moves": {"N#1–W#2": -0.37, "N#1–W#3": 1.01, "N#1–Re#4": -0.14}, "direction_of_N#1's_move": "72° from the c axis", "isotopes_in_r²SCAN": [{"change": "¹⁵N in place of ¹⁴N at N#1", "wavenumber_cm⁻¹": 552, "shift_cm⁻¹": -18.7}], "by_method_cm⁻¹": {"r²SCAN": 571, "HSE06": 574, "PBEsol": 571, "RPBE": 553}, "methods'_range_as_%_of_their_mean": 3.8}, {"r²SCAN_wavenumber_cm⁻¹": 557, "degeneracy": 1, "lies": "78% above the host's phonon bands", "motion": "It mainly stretches Re#4–N#1.", "shares_of_its_kinetic_energy": {"N#1": 0.96, "Re#4": 0.02}, "moves_for_a_longest_of_1": {"N#1": "-0.58 0.33 -0.74"}, "changes_of_bonds_with_those_moves": {"N#1–W#2": 0.1, "N#1–Re#4": 1.0}, "direction_of_N#1's_move": "42° from the c axis", "isotopes_in_r²SCAN": [{"change": "¹⁵N in place of ¹⁴N at N#1", "wavenumber_cm⁻¹": 539, "shift_cm⁻¹": -18.0}], "by_method_cm⁻¹": {"r²SCAN": 557, "HSE06": 564, "PBEsol": 552, "RPBE": 538}, "methods'_range_as_%_of_their_mean": 4.6}, {"r²SCAN_wavenumber_cm⁻¹": 167, "degeneracy": 1, "lies": "in the gap between the host's phonon bands, from 147 to 175 cm⁻¹", "motion": "It's mostly a motion of other atoms, with under a tenth of its kinetic energy on N#1.", "shares_of_its_kinetic_energy": {"W#2": 0.23, "W#3": 0.2, "Re#4": 0.18, "Se#5": 0.06}, "moves_for_a_longest_of_1": {"N#1": "-0.09 0.08 0.69", "W#2": "0.02 1.00 0.07", "W#3": "-0.78 -0.49 0.09", "Re#4": "0.73 -0.48 0.06", "Se#5": "0.03 -0.07 -0.79"}, "changes_of_bonds_with_those_moves": {"N#1–W#2": 0.49, "N#1–W#3": 0.47, "N#1–Re#4": 0.53}}], "light_atoms_in_r²SCAN": [{"atom": "N#1", "neighbours_Å": {"W#2": 2.012, "W#3": 2.013, "Re#4": 2.038}, "principal_axes": [{"axis": "0.04 0.96 0.29", "force_constant_eV/Å²": 16.4, "own_wavenumber_cm⁻¹": 565, "quartiles_cm⁻¹": [570, 570, 570]}, {"axis": "0.88 0.11 -0.46", "force_constant_eV/Å²": 16.3, "own_wavenumber_cm⁻¹": 562, "quartiles_cm⁻¹": [570, 570, 570]}, {"axis": "-0.47 0.27 -0.84", "force_constant_eV/Å²": 15.3, "own_wavenumber_cm⁻¹": 546, "quartiles_cm⁻¹": [560, 560, 560]}]}], "bonds_by_method_Å": {"mean from N#1 to W#2 and W#3": {"r²SCAN": 2.012, "HSE06": 2.002, "PBEsol": 2.012, "RPBE": 2.029}}, "host_crystal": {"primitive_cell_Å": ["3.2820 0.0000 0.0000", "-1.6410 2.8423 0.0000", "0.0000 0.0000 12.9600"], "supercell_matrices": {"72 sites": [[-2, 2, 0], [-4, -2, 0], [1, 0, 1]]}}, "run_times": ["r²SCAN relaxation, force constants and local modes, in VASP, in the small cell (72 atoms): 3,532 s on 16 vCPUs (AMD EPYC).", "HSE06 relaxation and displacements, in VASP, in the small cell (72 atoms): 5,800 s on 32 vCPUs (Intel Xeon).", "PBEsol relaxation and displacements, in VASP, in the small cell (72 atoms): 801 s on 16 vCPUs (AMD EPYC).", "RPBE relaxation and displacements, in VASP, in the small cell (72 atoms): 1,131 s on 16 vCPUs (AMD EPYC).", "r²SCAN single point at another spin, in VASP, in the small cell (72 atoms): 240 s on 32 vCPUs (AMD EPYC)."]}